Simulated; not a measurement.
{"formula": "Ir2In3", "space_group": "P-3m1", "property": "orbital make-up of the electronic states", "method": {"name": "r²SCAN, with Löwdin's projections of the states", "program": "our DFT code", "known_error": "In our tests on 61 crystals, our DFT code and VASP agreed within 0.05 eV on a centre and 1 point on a share nine times in ten, but another choice of orbitals often changes a share by 10 to 60% of itself, and typically moves a centre by 0.1 eV, or by 0.3 for an early metal's d and 0.7 for a metal's p."}, "notes": ["Our DFT code projects the states on free atoms' orbitals, made orthogonal by Löwdin's method, and our own script averages over energy, so counts and shares are approximate.", "A shell's centre is the mean energy of the middle 80% of its filled states, over all its element's atoms, and its marks are the means around their 10% and 90% points. Its count includes its share of the bonds, so a formally empty shell has one too.", "Energies are from the Fermi level, and states are counted down to −12 eV, or −17 for In 5s and In 5p. A shell may have gaps between its marks, so its centre is a mean and needn't be a level. Weight in a distant band can pull a mark far out, and the centre too.", "Densities of states are of both spins, and are converged to about 5%, except beside narrow peaks and in dips. Those at the Fermi level are averaged over about 0.1 eV, so beside a steep edge they take in its tail.", "The rest of the states lies in shells that aren't named, such as most elements' outer s, or in no orbital, as between the atoms. Most metals' empty p shells aren't projected on, so their neighbours' counts and shares take in part of that weight.", "These states are calculated without spin–orbit coupling, which would split In 5p and Ir 5d."], "structure": {"cell": {"a": 4.509, "c": 5.517}, "sites": [["Ir", "2d", "1/3", "2/3", 0.1497], ["In", "1a", 0, 0, 0], ["In", "2d", "1/3", "2/3", 0.6435]], "relaxed_in": "r²SCAN", "starting_structure": "a calculated one from the Alexandria database"}, "values": {"filled_shells": {"Ir 5d": {"electrons_per_atom": 8.2, "centre_eV": -2.38, "lower_mark_eV": -4.6, "upper_mark_eV": -0.9}, "In 5s": {"electrons_per_atom": 1.0, "centre_eV": -6.36, "lower_mark_eV": -9.1, "upper_mark_eV": -3.3}, "In 5p": {"electrons_per_atom": 2.0, "centre_eV": -3.79, "lower_mark_eV": -7.8, "upper_mark_eV": -0.9}}, "states_at_the_fermi_level_per_eV_per_atom": 0.61, "mean_states_per_eV_per_atom_in_ranges_from_the_fermi_level": {"−1.5 to 0 eV": 0.83, "−0.3 to 0 eV": 0.62, "0 to 0.3 eV": 0.49, "0 to 1.5 eV": 0.3}, "shares_at_the_fermi_level_percent": {"Ir 5d": 55, "In 5p": 32, "In 5s": 5, "the rest": 7}, "states_at_the_fermi_level_per_eV_per_atom_of_its_element": {"Ir 5d": 0.84, "In 5s": 0.05, "In 5p": 0.33}}, "ground_state": {"method": "r²SCAN", "program": "our DFT code", "energy_above_hull_meV_per_atom": 24, "magnetic_order": "none"}, "notes_on_the_results": {"notes": ["Within 1.5 eV of the Fermi level the density of states, per eV and atom and averaged over about 0.1 eV, is highest (1.80) at the lower end of that range. Within 1.5 eV of the Fermi level it is lowest (0.19) at +1.35 eV."]}, "run_times": {"this_property": ["Our DFT code, r²SCAN single point with density of states (5 atoms, 567 k-points, 3,468-point k-mesh for the density of states): 26 s on 4 vCPUs (AMD EPYC)."]}}